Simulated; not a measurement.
{"formula": "C8H13NO3S", "space_group": "P2_1", "property": "effective masses", "method": {"name": "r²SCAN+rVV10 without spin–orbit coupling or phonons, as the bare bands' conductivity masses, averaged over each edge's carriers at 300 K", "program": "The DFT code and BoltzTraP2 26.3.1"}, "notes": ["A carrier's mass is the harmonic mean over directions.", "The distance to the next band is the least at one k-point, among the states within 0.1 eV of the edge.", "A density-of-states mass gives the effective density of states at 300 K, and can lie under the conductivity mass where a band isn't parabolic.", "Values are capped at 50 mₑ. A heavier mass is only rough, and the interpolation's noise can make it far too light.", "Coordinates of k are in the reciprocal axes of the conventional cell.", "The remaining notes are on the crystal's structure and ground state.", "In a crystal of molecules, the gap in r²SCAN+rVV10 was typically 35 to 45% narrower than by G₀W₀ in our tests."], "caution": "Some of these results are doubtful; see the notes after them.", "values": {"electron_mass_mₑ": 1.3, "electron_masses_by_direction_mₑ": {"along [10−1]": 0.92, "along b": 1.6, "at 14° from [101]": 1.7}, "electron_density_of_states_mass_mₑ": 1.3, "effective_density_of_conduction_states_at_300_K_per_cm3": 3.8e+19, "conduction_bottom_at": "Γ", "distance_to_the_next_conduction_band_eV": 0.36, "hole_mass_mₑ": 21, "hole_masses_by_direction_mₑ": {"along a": 9.0, "normal to the ab plane": "over 50", "along b": "over 50"}, "hole_density_of_states_mass_mₑ": 14, "effective_density_of_valence_states_at_300_K_per_cm3": 1.4e+21, "valence_top_at": "zone-boundary point k = (0.5, 0, 0)", "distance_to_the_next_valence_band_eV": 0.0}, "structure": {"cell": {"a": 6.084, "b": 8.856, "c": 7.946, "beta": 93.56}, "sites": [["C", "2a", 0.0365, 0, 0.2017], ["C", "2a", 0.035, 0.3698, 0.9196], ["C", "2a", 0.0976, 0.6282, 0.535], ["C", "2a", 0.1587, 0.5404, 0.6953], ["C", "2a", 0.2861, 0.3533, 0.9258], ["C", "2a", 0.3406, 0.6132, 0.8096], ["C", "2a", 0.3554, 0.2973, 0.7551], ["C", "2a", 0.3911, 0.5081, 0.9628], ["H", "2a", 0.0157, 0.8918, 0.9532], ["H", "2a", 0.0424, 0.7638, 0.1236], ["H", "2a", 0.0614, 0.0918, 0.5222], ["H", "2a", 0.0831, 0.1008, 0.1332], ["H", "2a", 0.1034, 0.7496, 0.5512], ["H", "2a", 0.1769, 0.9679, 0.2862], ["H", "2a", 0.2859, 0.7248, 0.8483], ["H", "2a", 0.3056, 0.1802, 0.7314], ["H", "2a", 0.3411, 0.2725, 0.0228], ["H", "2a", 0.3243, 0.5544, 0.0765], ["H", "2a", 0.4311, 0.9959, 0.0109], ["H", "2a", 0.4861, 0.6308, 0.7383], ["H", "2a", 0.4655, 0.8039, 0.2518], ["O", "2a", 0.2465, 0.3273, 0.3192], ["O", "2a", 0.268, 0.5919, 0.4194], ["O", "2a", 0.4123, 0.9252, 0.544], ["N", "2a", 0.2421, 0.396, 0.6271], ["S", "2a", 0.3508, 0.4233, 0.446]], "relaxed_in": "r²SCAN+rVV10", "starting_structure": "a measured one from the Crystallography Open Database"}, "ground_state": {"method": "r²SCAN+rVV10", "program": "dft", "energy_above_hull_meV_per_atom": 196, "magnetic_order": "none"}, "notes_on_the_results": {"notes": ["Holes, whose edge lies at the zone-boundary point k = (0.5, 0, 0): 8.96 mₑ along a, 51 normal to the ab plane and 76 along b, with a harmonic mean of 20.8. Their density-of-states mass, with all bands and valleys, is 14.3 mₑ. At the edge's own wavevector, the next band lies 0.02 eV lower. Among the states within 0.1 eV of the edge, that vertical distance falls to zero.", "The remaining notes are on the crystal's structure and ground state.", "Its volume ends 5% smaller than in the measured structure from which it began. The calculation leaves out thermal and zero-point expansion."], "on_the_method": {"known_error": "We have no test on crystals of molecules or on bands as narrow as its holes', whose masses depend strongly on the functional, and whose real carriers often hop as small polarons."}}, "run_times": {"this_property": ["r²SCAN+rVV10 single point with band energies, 5 runs (52 atoms, 24 k-points): from 21 s (bands at 42 k-points) to 67 s (bands at 320 k-points) on 16 vCPUs, summing to 3.2 min.", "BoltzTraP2, band interpolation and Boltzmann transport (52 atoms, 4 bands, 391 irreducible k-points): 3 s on 4 vCPUs (AMD EPYC).", "Together these used 52 vCPU-minutes."]}}